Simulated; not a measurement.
{"formula": "Li4MgMnO6", "space_group": "C2", "property": "relaxed structure and formation energy", "method": {"name": "r²SCAN+U (U = 1.7 eV on Mn)", "program": "dft", "known_error": "On oxides and halides with a U in our tests, it missed measured formation enthalpies by 0.03 eV per atom and volumes by 1% on average. Its competing phases and elements may have used any of our builds. Put on one zero, their energies agreed within 0.13 meV per atom in nine of ten, but about one magnetic run in fifty ended in another state."}, "notes": ["A learned potential took the relaxation's first steps, and DFT finished it. No distortion of lower symmetry was looked for, except any that an order of spins or orbitals brings, so the crystal may be unstable against one.", "The hull is built from a list of measured and predicted phases of these elements, in the same method. Most of those were relaxed by a learned potential and then loosely by DFT, which in a few left the potential's cell as it was.", "The energies of the metals with a U, and of O₂, F₂ and Cl₂, each have a shift that is fitted to measured formation enthalpies.", "The states at the Fermi level are averaged over about 0.1 eV.", "A label such as Li1 counts that element's sites, in the structure's order.", "The formation energy is relative to bcc Li, hcp Mg, Mn's fitted energy and O₂'s fitted energy.", "Our list of phases has no other structure of this formula, so none was compared.", "r²SCAN+U can choose the wrong magnetic order, or give one to a crystal that really has none."], "caution": "Some of these results are doubtful; see the notes after them.", "structure": {"cell": {"a": 5.056, "b": 8.705, "c": 4.899, "beta": 109.77}, "sites": [["Li", "2a", 0, 0, 0], ["Li", "2a", 0, 0.311, 0], ["Li", "2a", 0, 0.6566, 0], ["Li", "2b", 0, 0.1582, 0.5], ["Mg", "2b", 0, 0.8241, 0.5], ["Mn", "2b", 0, 0.4894, 0.5], ["O", "4c", 0.2302, 0.6466, 0.7303], ["O", "4c", 0.23, 0.4893, 0.266], ["O", "4c", 0.2347, 0.3383, 0.7342]], "relaxed_in": "r²SCAN+U (U = 1.7 eV on Mn)", "before_relaxation": {"source": "a calculated one from the Open Quantum Materials Database", "space_group": "C2", "cell": {"a": 5.026, "b": 8.695, "c": 4.935, "beta": 109.9}, "sites": [["Li", "2a", 0, 0, 0], ["Li", "2a", 0, 0.314, 0], ["Li", "2a", 0, 0.6596, 0], ["Li", "2b", 0, 0.1597, 0.5], ["Mg", "2b", 0, 0.8244, 0.5], ["Mn", "2b", 0, 0.4912, 0.5], ["O", "4c", 0.2329, 0.6492, 0.7345], ["O", "4c", 0.2339, 0.4904, 0.2658], ["O", "4c", 0.2379, 0.3368, 0.7372]]}}, "values": {"formation_energy_eV_per_atom": -2.006, "energy_above_hull_meV_per_atom": 135, "band_gap_eV": 0.0, "states_at_fermi_level_per_eV_per_atom": 0.35, "unenhanced_sommerfeld_coefficient_mJ_per_K2_per_mol_of_atoms": 0.82, "density_g_per_cm3": 3.32, "volume_Å3_per_atom": 8.45, "magnetic_order": "ferromagnetic", "kind_of_order_is_decided_in_this_method": true, "net_moment_μB_per_formula_unit": 1.0, "dimensions_of_bonding": 3, "is_polar": true, "nearest_neighbours_Å": {"Mn–O": 1.88, "Li–O": 2.0, "Mg–O": 2.03}, "neighbours": {"Li1, Li2 and Li3": "6 O at 2.00 to 2.19 Å [LiO₆ octahedron, angles 81 to 101°]", "Li4": "6 O (2 at 2.05, 2 at 2.06 and 2 at 2.07 Å) [LiO₆ octahedron, angles 80 to 96°]", "Mg": "6 O (2 at 2.03, 2 at 2.04 and 2 at 2.05 Å) [MgO₆ octahedron, angles 80 to 96°]", "Mn": "6 O (2 at 1.88, 2 at 1.89 and 2 at 1.90 Å) [MnO₆ octahedron]", "O1, O2 and O3": "1 Mn at 1.88 to 1.90 Å, 4 Li at 2.00 to 2.19 Å and 1 Mg at 2.03 to 2.05 Å"}, "shortest_distances_of_other_pairs_Å": {"Li–Li": 2.71, "Li–Mn": 2.85, "Li–Mg": 2.85, "Mg–Mn": 2.91}, "lowest_mixture_of_other_formulas": [{"formula": "Li2MnO3", "space_group": "C2/m", "share_of_atoms": 0.5, "formation_energy_eV_per_atom": -2.198, "structure_is_from": "the Materials Project"}, {"formula": "Li2O2", "space_group": "P6_3/mmc", "share_of_atoms": 0.333, "formation_energy_eV_per_atom": -1.602, "structure_is_from": "the Materials Project"}, {"formula": "MgO", "space_group": "Fm-3m", "share_of_atoms": 0.167, "formation_energy_eV_per_atom": -3.047, "structure_is_from": "the Materials Project"}], "energy_above_that_mixture_meV_per_atom": 135}, "notes_on_the_results": {"notes": ["Through their 6 O, Li1 to Li3 each share edges with 8 Li, 2 Mg and 2 Mn, and corners with 2 Li (Li–O–Li 172 to 173°), 2 Mg and 2 Mn. Through its 6 O, Li4 shares edges with 6 Li, 3 Mg and 3 Mn, and corners with 6 Li (Li–O–Li 172 to 173°). Through its 6 O, Mg shares edges with 9 Li and 3 Mn, and corners with 6 Li. Through its 6 O, Mn shares edges with 9 Li and 3 Mg, and corners with 6 Li.", "Occupations of the d shells' natural orbitals, out of 1 for each spin, with U = 1.7 eV on Mn: Mn, majority 0.97, 0.96, 0.92, 0.53 × 2 and minority 0.34, 0.33, 0.14 × 2, 0.13.", "The electrons with a U may settle in several states, and this is the lowest that a search found in this cell.", "The crystal comes out as a metal with its U, which suits insulators: a U favours moments, and an order of charges or orbitals that would open a gap can be missed."]}, "run_times": {"relaxation_and_ground_state": ["The learned potential PET-OMat, first guess at the structure, which DFT may not use (12 atoms): 9 s on 4 vCPUs (AMD EPYC).", "r²SCAN+U single point, 13 runs (12 atoms): from 9 s (60 k-points, spin-polarised, light settings) to 40 s (100 k-points, spin-polarised) on 4 vCPUs (Intel Xeon), summing to 4.6 min.", "r²SCAN+U single point, 25 runs (spin-polarised): from 10 s (24 atoms, 48 k-points) to 6.8 min (48 atoms, 256 k-points) on 16 vCPUs, summing to 15 min.", "r²SCAN+U search for the lowest filling of the orbitals, 3 runs (spin-polarised, light settings): from 11 s (12 atoms, 3×3×3 k-mesh) to 46 s (24 atoms, 18 k-points) on 4 vCPUs (Intel Xeon), summing to 76 s.", "r²SCAN+U relaxation, 4 runs (spin-polarised): from 36 s (12 atoms, 360 k-points, 7 steps) to 9.8 min (48 atoms, 112 k-points, 9 steps) on 16 vCPUs (Intel Xeon), summing to 15 min.", "r²SCAN+U single point with band energies, 2 runs (12 atoms, 864 k-points, spin-polarised): 43 s (bands at 56 k-points) and 59 s (bands at 674 k-points) on 16 vCPUs (Intel Xeon).", "Together these used 9.0 vCPU-hours."]}}